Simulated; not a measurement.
{"formula": "C14H13BrO3", "space_group": "P-1", "property": "spin–orbit splittings at the band edges", "method": {"name": "r²SCAN with spin–orbit coupling", "program": "dft", "known_error": "In our tests on 11 semiconductors with no atom heavier than tellurium, r²SCAN's split-off energies were typically 5% under the measured ones (in Carrier and Wei, arXiv:cond-mat/0403409), while its gaps are usually too narrow, and its spin splittings have had only one test against measurement (Sakano et al., arXiv:1205.3005)."}, "notes": ["The bands, and so the gap, were made self-consistent with spin–orbit coupling, with no atom moved.", "The crystal has an inversion, which with time reversal keeps every level twofold, so no band's spins are split.", "Coordinates of k are in the reciprocal axes of the conventional cell.", "The remaining notes are on the crystal's structure and ground state.", "In a crystal of molecules, the gap in r²SCAN+rVV10 was typically 35 to 45% narrower than by G₀W₀ in our tests."], "caution": "The crystal's structure or ground state is in some doubt; see the notes after the results.", "structure": {"cell": {"a": 5.905, "b": 9.998, "c": 11.196, "alpha": 68.53, "beta": 83.52, "gamma": 84.79}, "sites": [["C", "2i", -0.0114, 0.4462, 0.1677], ["C", "2i", 0.0564, 0.2499, 0.5674], ["C", "2i", 0.0823, 0.1868, 0.4742], ["C", "2i", 0.2377, 0.0677, 0.8705], ["C", "2i", 0.236, 0.3199, 0.5851], ["C", "2i", 0.2219, 0.4959, 0.1393], ["C", "2i", 0.2385, 0.2576, 0.1631], ["C", "2i", 0.2875, 0.192, 0.3976], ["C", "2i", 0.3044, 0.1355, 0.289], ["C", "2i", 0.3677, 0.3886, 0.1325], ["C", "2i", 0.4422, 0.3237, 0.5106], ["C", "2i", 0.4631, 0.0257, 0.8151], ["C", "2i", 0.461, 0.9319, 0.7361], ["C", "2i", 0.4677, 0.2605, 0.4177], ["H", "2i", 0.0588, 0.8666, 0.5401], ["H", "2i", 0.1031, 0.7568, 0.3729], ["H", "2i", 0.0953, 0.0598, 0.82], ["H", "2i", 0.2147, 0.993, 0.9703], ["H", "2i", 0.2161, 0.3699, 0.6572], ["H", "2i", 0.2394, 0.176, 0.8723], ["H", "2i", 0.1789, 0.0539, 0.31], ["H", "2i", 0.254, 0.2164, 0.0843], ["H", "2i", 0.3316, 0.8524, 0.7813], ["H", "2i", 0.3722, 0.7312, 0.6417], ["H", "2i", 0.3956, 1.0022, 0.6444], ["H", "2i", 0.4488, 0.609, 0.8831], ["H", "2i", 0.4166, 0.6223, 0.4763], ["O", "2i", 0.0019, 0.3052, 0.1789], ["O", "2i", 0.1906, 0.4898, 0.8206], ["O", "2i", 0.3573, 0.9368, 0.1662], ["Br", "2i", 0.28, 0.6801, 0.1286]], "relaxed_in": "r²SCAN+rVV10", "starting_structure": "a measured one from the Crystallography Open Database"}, "values": {"r²SCAN_gap_without_the_coupling_eV": 3.48, "r²SCAN_gap_with_the_coupling_eV": 3.48, "valence_top_at": "Γ", "conduction_bottom_at": "zone-boundary point k = (0, 0, 0.5)", "valence_spin_splitting_meV": 0, "valence_spin_splitting_coefficient_α_eV_Å": 0, "conduction_spin_splitting_meV": 0, "conduction_spin_splitting_coefficient_α_eV_Å": 0}, "ground_state": {"method": "r²SCAN+rVV10", "program": "dft", "energy_above_hull_meV_per_atom": 217, "magnetic_order": "none"}, "notes_on_the_results": {"notes": ["Without the coupling, neither edge is a threefold level that lies clear of the other bands, so no split-off energy is given.", "The remaining notes are on the crystal's structure and ground state.", "The crystal's relaxation moved far from the starting structure.", "Its volume ends 6% smaller than in the measured structure from which it began. The calculation leaves out thermal and zero-point expansion."]}, "run_times": {"this_property": ["r²SCAN single point, 2 runs (62 atoms): 14 s (16 k-points) and 39 s (72 k-points) on 16 vCPUs (Intel Xeon).", "r²SCAN single point with band energies, 2 runs (62 atoms, 16 k-points): 15 s (bands at 81 k-points) and 37 s (bands at 29 k-points) on 16 vCPUs.", "r²SCAN+SOC single point with band energies (62 atoms, 16 k-points, with a search for the band edges over many further k-points): 55 s on 16 vCPUs (Intel Xeon).", "Together these used 43 vCPU-minutes."]}}